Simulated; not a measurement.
{"formula": "Hf2V3Ga", "space_group": "R-3m", "property": "electric field gradients and quadrupole couplings", "method": {"name": "r²SCAN", "program": "dft", "known_error": "In our tests on 74 crystals, none a known magnet or with a U, 83 quadrupole couplings lay typically 10% from the measured ones, but small ones can be far off, and in four salts with nearly degenerate d orbitals Fe's Mössbauer splittings were mostly 1.6 to 3 times too large."}, "notes": ["The gradients are for atoms at rest. Vzz is the tensor's principal value of largest size. A coupling is the size of eQVzz/h, for the isotope's tabulated quadrupole moment Q (Stone, IAEA, INDC(NDS)-0833, 2021).", "Spin–orbit coupling is left out, which can move the gradients at and beside Hf. In our tests it moved some heavy elements' by next to nothing, and Bi's in Bi₂Se₃ by over half.", "The remaining notes are on the crystal's structure and ground state.", "r²SCAN can give a metal moments that are too large, or that the real one lacks, and can choose the wrong order."], "caution": "Some of these results are doubtful; see the notes after them.", "values": {"sites": {"Hf": {"Vzz_1e21_V_per_m2": -12.1, "asymmetry": 0.05, "isotope": "177Hf", "quadrupole_coupling_size_MHz": 988, "highest_NQR_line_MHz": 212}, "V": {"Vzz_1e21_V_per_m2": 1.98, "asymmetry": 0.44, "isotope": "51V", "quadrupole_coupling_size_MHz": 2.49, "highest_NQR_line_MHz": 0.523}, "Ga": {"Vzz_1e21_V_per_m2": -7.04, "asymmetry": 0.13, "Vzz_axis": "along c", "isotope": "69Ga", "quadrupole_coupling_size_MHz": 29.1, "highest_NQR_line_MHz": 14.6}}}, "structure": {"cell": {"a": 5.185, "c": 12.969}, "sites": [["Hf", "6c", 0, 0, 0.3753], ["V", "9d", 0.5, 0, 0.5], ["Ga", "3a", 0, 0, 0]], "relaxed_in": "r²SCAN", "starting_structure": "a calculated one from the Alexandria database"}, "ground_state": {"method": "r²SCAN", "program": "dft", "energy_above_hull_meV_per_atom": 40, "magnetic_order": "ferrimagnetic"}, "notes_on_the_results": {"notes": ["By Löwdin's projections, Ga's p orbital along the axis of Vzz holds 1.00 electrons, and the two across it 0.95 each on average. These counts move charge from anions to cations, so they compare only between sites with like neighbours, and to about 0.03 electron. In our tests an imbalance of under 0.2 electron followed the gradient poorly.", "At Hf and V, a coarser mesh of k-points may change the gradient by up to a quarter, or by 0.04 × 10²¹ V/m² where it is small.", "The gradients are those of the magnetic state, whose order, uneven filling of the orbitals or slight distortion can give a site a gradient or an asymmetry that the structure's symmetry forbids. Where it makes a site's atoms differ, the largest is given. Vzz runs from +1.49 to +1.98 at V. An NQR line leaves out the hyperfine field of that order, which would split it.", "The remaining notes are on the crystal's structure and ground state.", "A non-collinear magnetic order, of which none was calculated, is likely to be lower.", "In its magnetic order, a distortion strains the crystal by up to 0.9%, which is averaged out in the structure that is given."]}, "run_times": {"this_property": ["r²SCAN single point with electric field gradients, 2 runs (6 atoms, spin-polarised): 95 s (1,872 k-points) and 2.7 min (16×16×16 k-mesh) on 16 vCPUs (AMD EPYC).", "r²SCAN single point (6 atoms, 1,024 k-points, spin-polarised): 65 s on 16 vCPUs (AMD EPYC).", "Together these used 85 vCPU-minutes."]}}